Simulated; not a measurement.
{"formula": "Zr2S", "space_group": "Pnnm", "property": "surface energy and work function", "of": {"face": "(0 1 0)", "termination": "S (out of ZrS), with half a plane of Zr at 0.64 Å, Zr (out of ZrS) at 1.32 Å, S at 2.13 Å, Zr at 2.78 Å, Zr2S at 3.22 Å, Zr at 4.07 Å, Zr at 4.84 Å, Zr2S at 5.69 Å, Zr at 6.14 Å, S at 6.79 Å, ZrS at 7.63 Å, 2 Zr at 8.29 Å, ZrS at 8.96 Å and S at 9.80 Å beneath it as cut"}, "method": {"name": "r²SCAN on a slab", "program": "dft", "known_error": "In our r²SCAN tests, work functions were 0.2 eV too low on average and up to 0.7 (37 faces of 16 crystals), and five elements' mean surface energies within 21% of measurement; compounds' are untested."}, "notes": ["The surface stress is rough: in our test on one face of a metal, it went from 0.8 to 1.9 N/m with the mesh and the thickness.", "The cut isn't flat, but goes round some atoms.", "The slab is bare and stoichiometric. A learned potential (PET-OMat) chose its cut and starting positions, from which r²SCAN relaxed it. A reconstruction may have been missed, and no other thickness was tried."], "values": {"surface_energy_J_per_m2": 1.49, "work_function_eV": 3.53, "tensile_surface_stress_averaged_over_directions_N_per_m": 1.1, "outer_atoms_move_out_from_slab_middle_A": {"S": -0.19}}, "structure": {"cell": {"a": 12.366, "b": 15.341, "c": 3.542}, "sites": [["Zr", "4g", 0.0335, 0.1095, 0], ["Zr", "4g", 0.0863, 0.5817, 0], ["Zr", "4g", 0.2981, 0.7043, 0], ["Zr", "4g", 0.3438, 0.475, 0], ["Zr", "4g", 0.3745, 0.9191, 0], ["Zr", "4g", 0.4247, 0.2511, 0], ["S", "4g", 0.0772, 0.2907, 0], ["S", "4g", 0.1808, 0.8483, 0], ["S", "4g", 0.2531, 0.0792, 0]], "relaxed_in": "r²SCAN", "starting_structure": "a calculated one from the Materials Project", "slab": {"atoms": 36, "thickness_A": 15.3, "surface_cell": {"a": 3.54, "b": 12.37, "gamma": 90.0}}}, "ground_state": {"method": "r²SCAN", "program": "dft", "energy_above_hull_meV_per_atom": 0, "magnetic_order": "none"}, "notes_on_the_results": {"notes": ["The cut breaks 27.4 Zr–Zr (3.15 to 3.60 Å) and 18.3 Zr–S (2.64 to 2.81 Å) bonds per nm², besides 4.6 Zr–S (3.38 Å) contacts, for the two new faces together."]}, "run_times": {"this_property": ["The learned potential PET-OMat, first guess at the structure, which DFT may not use (36 atoms): 10 s on 4 vCPUs (Intel Xeon).", "The learned potential PET-OMat, screening and relaxations of candidate slabs, 4 runs: from 45 s (at most 112 atoms, 1 face) to 6.1 min (at most 112 atoms, 11 faces) on 16 vCPUs, summing to 10 min.", "r²SCAN relaxation in a fixed cell, 4 runs (cell with vacuum): from 49 s (36 atoms, 33 k-points, 6 steps) to 4.1 min (72 atoms, 22 k-points, 7 steps) on 16 vCPUs (AMD EPYC), summing to 9.4 min.", "r²SCAN single point, 7 runs: from 56 s (36 atoms, 400 k-points) to 3.9 min (72 atoms, 48 k-points, cell with vacuum) on 16 vCPUs (AMD EPYC), summing to 13 min.", "Together these used 8.6 vCPU-hours.", "These runs were for 4 cuts of its faces together."]}}